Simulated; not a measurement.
{"formula": "NbSbTe4", "space_group": "Cmc2_1", "property": "plasma frequency and Fermi velocity", "method": {"name": "r²SCAN+rVV10", "program": "The DFT code and BoltzTraP2 26.3.1", "known_error": "In our tests on 28 metals, its plasma frequencies missed the measured ones by 13% in the median and were mostly too high, most of all in the magnets Fe and FeSn, at 1.7 and 2.6 times the measured."}, "notes": ["BoltzTraP2 interpolated the bands from 1877 irreducible k-points. The sums over the Fermi surface are at 300 K, without spin–orbit coupling. The plasma frequency is Drude's, unscreened. All electrons are taken to have one mean free path λ, which isn't calculated. Correlations that make electrons heavier are left out."], "caution": "Some of these results are doubtful; see the notes after them.", "structure": {"cell": {"a": 3.85, "b": 16.193, "c": 11.547}, "sites": [["Nb", "4a", 0, 0.1414, 0], ["Sb", "4a", 0, 0.2785, 0.1783], ["Te", "4a", 0, 0.0981, 0.7514], ["Te", "4a", 0, 0.2349, 0.4218], ["Te", "4a", 0, 0.3795, 0.6818], ["Te", "4a", 0, 0.4857, 0.4493]], "relaxed_in": "r²SCAN+rVV10", "starting_structure": "a calculated one from the Alexandria database"}, "values": {"plasma_frequency_eV": 1.28, "rms_fermi_velocity_1e5_m_per_s": 3.07, "resistivity_times_mean_free_path_1e-16_ohm_m2": 105, "lowest_plasma_frequency_eV": 0.78, "highest_plasma_frequency_eV": 1.48, "resistivity_times_mean_free_path_along_best_axis_1e-16_ohm_m2": 85.4, "resistivity_times_mean_free_path_along_worst_axis_1e-16_ohm_m2": 187}, "ground_state": {"method": "r²SCAN+rVV10", "program": "dft", "energy_above_hull_meV_per_atom": 110, "magnetic_order": "none"}, "notes_on_the_results": {"notes": ["The plasma frequency is 1.48 eV along c, 1.46 along a and 0.78 along b, with a root mean square of 1.28. On their own k-mesh, these sums have 0.20 states per eV and atom at the Fermi level.", "The resistivity times λ is 85.4 × 10⁻¹⁶ Ω m² along c, 85.9 along a and 187 along b, with a harmonic mean of 105.", "In this method it has few carriers, whose number rests on a slight overlap of the bands, so these figures are only rough."]}, "run_times": {"this_property": ["r²SCAN+rVV10 single point with band energies, 10 runs (12 atoms, 144 k-points): from 35 s (bands at 50 k-points) to 2.5 min (bands at 939 k-points) on 16 vCPUs (Intel Xeon), summing to 14 min.", "BoltzTraP2, band interpolation and Boltzmann transport, 5 runs (12 atoms, 7 bands): from 2 s (50 irreducible k-points) to 17 s (1,877 irreducible k-points) on 4 vCPUs (AMD EPYC), summing to 29 s.", "Together these used 3.7 vCPU-hours."]}}